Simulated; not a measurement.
{"material": "amorphous In₁₂Se₈₈", "family": "selector and phase-change alloys", "design": {"base": "Se", "second": "In", "second_percent": 12, "third": null, "third_percent": 0, "fourth": null, "fourth_percent": 0}, "nominal_atomic_percent": {"In": 12.0, "Se": 88.0}, "method": "One cell of this glass, which learned potentials quenched from the melt and DFT then relaxed. One cell's values scatter about the glass's. The melts were cooled under a load, which was chosen to bring six trial glasses near their measured densities. So fast a quench leaves more disorder than a real glass has, and the composition may really crystallise or unmix. VASP then calculated the cells in r²SCAN+rVV10 at one k-point, without spin. A cell counts as relaxed if no force is over 0.15 eV/Å. A learned potential proposes how the ions follow a strain or a field, and directions in which it slides are pinned. That can leave one cell's modulus a fifth too high. The moduli are Voigt's averages, an upper bound. Neighbours are counted within 0.4 Å of the sum of their covalent radii but not across four-membered rings, and their means are over the atoms. The mean bond length averages each kind of bond's median. The formation energy is from the elements' crystals and molecules, whose runs had their own cutoff and k-meshes, with no correction. The electrons' responses are plain r²SCAN's. The spectrum is of independent electrons on a finer mesh, with the empty bands raised by HSE06's shift. Tauc's line is fitted where α is 100,000 to 400,000 per cm. The index is at 1550 nm, from that spectrum alone. The index leaves out the defects' absorption, below the Tauc gap or under 0.25 eV in r²SCAN. A nearly gapless cell's index can be a fifth from the others'.", "check_against_measurements": {"summary": "Against measurements on chalcogenide films and glasses, this method's mean error, and its root-mean-square error in a change, were: density 3% low and 4% (32 cases, and 1 with no value); Young's modulus 14% low and 20% (32 cases); index 7% high and 11% (18 cases); dielectric constant κ 4% high and 24% (8 cases, and 2 with no value); Tauc gap 22% low and 29% (27 cases). Over amorphous materials of all sorts, they were 1% high and 2% for 50 bond lengths, and 1% high and 13% for 53 coordination numbers. Between like materials the Tauc gap did no better than predicting no change. There were too few cases to judge dielectric constant κ. No formation energy or thermal conductivity was compared.", "properties": {"density": {"bar": "met", "least_change_taken_as_resolved": "10%"}, "Young's modulus": {"bar": "missed, with an error in a change of 20%, against a bar of 13% and 44% for predicting no change", "least_change_taken_as_resolved": "22%"}, "refractive index": {"bar": "missed, with an error in a change of 11%, against a bar of 3.5% and 22% for predicting no change", "least_change_taken_as_resolved": "13%"}, "mean bond length": {"bar": "missed, with an error in a change of 2.7% among films, against a bar of 2% and 22% for predicting no change", "least_change_taken_as_resolved": "4%"}, "mean coordination number": {"bar": "missed, with an error in a change of 13% (15% among films), against a bar of 10% and 69% for predicting no change", "least_change_taken_as_resolved": "17%"}}, "failed": {"Tauc gap, between like materials": "an error in a change of 29%, against a bar of 9% and 24% for predicting no change"}}, "atoms_in_the_cell": {"In": 12, "Se": 88}, "density_g_per_cm3": 4.631, "youngs_modulus_gpa": 15.742, "mean_coordination": 2.46, "mean_bond_length_angstrom": 2.497, "formation_energy_ev_per_atom": -0.082, "bulk_modulus_gpa": 12.396, "shear_modulus_gpa": 6.11, "failures": [], "structure_from_the_learned_potential": {"cubic_cell_side_angstrom": 14.359, "positions_angstrom": {"In": [[8.894, 10.212, 11.268], [10.438, 3.439, 8.064], [6.626, 8.895, 8.28], [7.6, 6.579, 12.941], [5.5, 12.903, 12.948], [7.176, 4.855, 7.801], [6.871, 8.887, 1.287], [7.233, 12.754, 8.557], [9.931, 6.77, 9.704], [8.556, 3.577, 11.117], [4.044, 6.741, 8.45], [3.99, 11.652, 6.597]], "Se": [[9.995, 3.517, 2.276], [4.858, 3.165, 2.493], [5.699, 3.697, 5.583], [2.539, 5.403, 0.877], [1.834, 6.698, 7.122], [12.907, 8.811, 7.8], [4.012, 1.615, 0.916], [7.973, 2.48, 8.717], [13.083, 12.436, 9.665], [2.627, 8.339, 5.659], [12.038, 2.689, 1.479], [11.038, 4.238, 10.484], [0.517, 0.633, 12.752], [1.14, 14.254, 0.497], [12.877, 9.359, 11.767], [9.192, 7.035, 3.671], [0.889, 0.296, 3.86], [12.788, 12.626, 2.671], [3.815, 12.957, 8.865], [0.502, 4.048, 12.765], [4.434, 0.694, 11.78], [0.091, 10.935, 11.031], [9.603, 5.66, 7.05], [4.837, 5.176, 1.264], [9.751, 7.953, 12.315], [6.331, 1.388, 5.25], [11.807, 10.489, 13.542], [9.47, 12.501, 4.52], [4.244, 13.169, 4.506], [14.217, 11.421, 4.321], [9.309, 0.836, 11.721], [6.012, 6.934, 6.598], [8.621, 1.544, 4.966], [6.146, 2.152, 12.549], [10.91, 0.101, 8.796], [6.68, 11.545, 10.829], [14.224, 2.778, 6.023], [8.818, 1.521, 2.605], [12.589, 7.02, 9.29], [11.405, 0.692, 12.733], [0.992, 6.839, 10.627], [7.424, 11.073, 14.186], [9.788, 12.541, 8.128], [5.45, 0.225, 8.401], [4.589, 4.21, 9.036], [0.307, 3.884, 9.561], [3.54, 9.7, 2.487], [7.38, 5.973, 10.276], [14.296, 6.304, 12.681], [1.88, 13.605, 11.305], [12.774, 8.25, 1.603], [1.643, 3.707, 4.65], [5.588, 14.28, 1.039], [3.496, 11.249, 13.437], [3.127, 6.42, 11.649], [2.637, 0.288, 5.377], [13.9, 1.695, 9.846], [1.064, 2.452, 2.777], [6.523, 10.997, 6.671], [11.454, 1.369, 6.878], [13.881, 12.403, 0.678], [11.968, 8.104, 5.82], [13.601, 4.475, 7.506], [4.541, 8.878, 9.757], [2.88, 4.147, 12.183], [3.325, 11.742, 1.379], [8.49, 8.923, 4.837], [5.699, 9.513, 3.459], [1.775, 10.322, 6.594], [0.811, 8.577, 1.422], [10.255, 10.386, 4.064], [3.825, 3.374, 6.978], [13.722, 6.827, 4.763], [11.909, 2.862, 13.486], [8.929, 12.521, 0.893], [1.66, 6.759, 2.616], [7.608, 0.597, 13.619], [8.326, 4.243, 13.62], [7.76, 12.85, 2.946], [12.522, 6.004, 1.346], [1.539, 0.512, 9.291], [14.211, 12.892, 7.673], [12.561, 5.2, 3.693], [12.753, 11.702, 6.097], [5.566, 7.921, 13.661], [9.188, 7.71, 1.403], [9.161, 9.245, 8.777], [10.575, 11.996, 12.246]]}}, "structure_relaxed_by_dft": {"cubic_cell_side_angstrom": 14.4, "positions_angstrom": {"In": [[9.095, 10.175, 11.249], [10.532, 3.434, 8.085], [6.682, 8.853, 8.283], [7.601, 6.664, 12.862], [5.792, 12.653, 13.097], [7.177, 4.8, 7.782], [6.942, 8.822, 1.307], [7.375, 12.697, 8.7], [10.009, 6.803, 9.612], [8.681, 3.656, 11.158], [4.048, 6.707, 8.381], [4.133, 11.69, 6.45]], "Se": [[9.791, 3.579, 2.502], [4.884, 3.199, 2.463], [5.526, 3.522, 5.745], [2.325, 5.335, 1.101], [1.877, 6.719, 6.963], [13.023, 8.888, 7.87], [3.918, 1.436, 1.223], [8.038, 2.456, 8.789], [13.166, 12.343, 9.725], [2.739, 8.418, 5.604], [11.86, 2.782, 1.717], [11.159, 4.259, 10.512], [0.338, 0.715, 12.813], [0.968, 0.014, 0.522], [13.005, 9.258, 11.752], [9.271, 6.998, 3.702], [0.761, 0.308, 3.814], [12.812, 12.365, 2.627], [3.687, 13.211, 8.614], [0.38, 4.098, 12.957], [4.854, 0.472, 11.187], [0.162, 10.822, 10.99], [9.634, 5.613, 7.019], [4.669, 5.125, 1.139], [9.882, 7.877, 12.286], [6.198, 1.209, 5.419], [11.918, 10.453, 13.522], [9.484, 12.445, 4.51], [4.148, 13.177, 4.319], [14.353, 11.256, 4.275], [9.416, 0.895, 11.683], [6.05, 6.904, 6.565], [8.519, 1.396, 5.234], [6.106, 2.079, 12.347], [11.084, 0.167, 8.813], [6.743, 11.377, 10.872], [14.252, 2.863, 6.002], [8.671, 1.548, 2.851], [12.682, 7.05, 9.262], [11.381, 0.782, 12.958], [1.365, 6.85, 10.85], [7.715, 11.071, 14.274], [9.934, 12.652, 8.172], [5.55, 0.318, 8.777], [4.588, 4.212, 9.193], [0.312, 4.066, 9.505], [3.502, 9.852, 2.367], [7.466, 6.009, 10.213], [0.037, 6.386, 12.775], [1.741, 13.863, 11.294], [12.869, 8.335, 1.631], [1.696, 3.711, 4.645], [5.718, 14.346, 0.964], [3.423, 11.562, 13.41], [3.307, 6.128, 12.022], [2.48, 0.119, 5.345], [13.777, 1.974, 9.975], [1.07, 2.494, 2.765], [6.643, 11.075, 6.705], [11.565, 1.395, 6.837], [13.81, 12.436, 0.575], [11.798, 8.376, 5.967], [13.63, 4.623, 7.444], [4.581, 8.805, 9.75], [2.743, 3.903, 12.303], [3.271, 11.951, 1.329], [8.482, 8.934, 4.722], [5.644, 9.611, 3.358], [1.924, 10.355, 6.674], [0.87, 8.656, 1.453], [10.175, 10.392, 3.752], [3.71, 3.277, 7.218], [13.524, 7.101, 4.846], [11.788, 2.96, 13.765], [8.935, 12.78, 0.979], [1.688, 6.891, 2.75], [7.607, 0.627, 13.535], [8.045, 4.241, 13.616], [7.718, 12.944, 2.997], [12.591, 6.096, 1.37], [1.307, 0.747, 9.324], [14.323, 12.862, 7.745], [12.625, 5.319, 3.785], [12.956, 11.624, 6.075], [5.687, 8.218, 13.54], [9.233, 7.59, 1.399], [9.242, 9.285, 8.719], [10.786, 11.993, 12.167]]}}, "run_times": ["melt and quench on a learned NEP in LAMMPS, and an anneal on PET-MAD-S 1.6, 6 runs (100 atoms): 1,015 to 1,211 s each on 4 vCPUs (AMD EPYC).", "r²SCAN+rVV10 relaxation in VASP, 6 runs (100 atoms): 800 to 2,986 s each on 16 vCPUs (AMD EPYC).", "a step, with no result, 4 runs: 85 to 127 s each on 16 vCPUs (AMD EPYC).", "r²SCAN+rVV10 elastic constants in VASP, 5 runs (100 atoms): 676 to 1,287 s each on 16 vCPUs (AMD EPYC).", "HSE06 levels in VASP, 4 runs (100 atoms): 156 to 196 s each on 16 vCPUs (AMD EPYC, Intel Xeon).", "r²SCAN optical spectrum in VASP, 4 runs (100 atoms): 567 to 843 s each on 16 vCPUs (AMD EPYC).", "r²SCAN+rVV10 elastic constants in VASP, with no result: 974 s on 16 vCPUs (AMD EPYC)."]}